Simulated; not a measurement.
{"formula": "NpO2(CO3)", "space_group": "Imm2", "property": "magnetic ground state among collinear orders", "method": {"name": "r²SCAN+rVV10", "program": "dft", "known_error": "On compounds of Ce, Yb and the actinides in our tests, it told rightly whether a magnet has a net moment or is an antiferromagnet in 29 of 41, and gave moments to 30 of 43 that have no magnetic order."}, "notes": ["The moments are spins alone, and a site's is that within a sphere whose radius is about 0.4 of its atom's shortest bond.", "A label such as O3 counts that element's sites, in the structure's order.", "The values with spin–orbit coupling rest on a further run, with no atom moved and the spins started along c. All the others leave it out. A small change in an actinide's spin doesn't show that the coupling matters little.", "A partly filled 5f shell has several states in r²SCAN, and a calculation can end in one that is up to 0.1 eV per atom above the lowest, with another gap and another ranking of the magnetic orders.", "The moments on neptunium are the spins alone, without the orbital moment, which opposes the spin and is usually as large or larger. The real moments on neptunium, and their order, may be quite different, or they may vanish.", "r²SCAN puts the filled 5f levels of neptunium too high and the empty ones too low, so the real gap may be much wider than r²SCAN's, as it was by 1.5 to 2 eV in our tests of three dioxides.", "With spin–orbit coupling a gap in r²SCAN+rVV10 is usually too narrow, so it needn't be nearer the real one than the gap without."], "caution": "Some of these results are doubtful; see the notes after them.", "values": {"magnetic_order": "antiferromagnetic", "kind_of_order_is_decided_in_this_method": true, "net_moment_μB_per_formula_unit": 0.0, "site_moments_μB": {"Np": [0.77, -0.77], "O3": [0.04, -0.04]}, "with_spin_orbit": {"sizes_of_spin_moments_μB": {"Np": 0.7}}, "without_it_on_the_same_k_points": {"sizes_of_spin_moments_μB": {"Np": 0.77}}, "list_of_orders": [{"order": "the ground state's order (spins opposed in all of the Np–Np pairs at 4.27 Å, all at 4.81 Å and half at 5.53 Å)", "energy_meV_per_magnetic_atom": -1.8}, {"order": "spins opposed in all of the Np–Np pairs at 4.27 Å, none at 4.81 Å and half at 5.53 Å", "energy_meV_per_magnetic_atom": -1.1}, {"order": "spins opposed in none of the Np–Np pairs at 4.27 Å, all at 4.81 Å and half at 5.53 Å", "energy_meV_per_magnetic_atom": -1.0}, {"order": "spins opposed in none of the Np–Np pairs at 4.27 Å, none at 4.81 Å and all at 5.53 Å", "energy_meV_per_magnetic_atom": -0.1}, {"order": "parallel spins", "energy_meV_per_magnetic_atom": 0}]}, "structure": {"cell": {"a": 4.814, "b": 8.986, "c": 4.27}, "sites": [["Np", "2a", 0, 0, 0], ["C", "2b", 0, 0.5, 0.1169], ["O", "2b", 0, 0.5, 0.4202], ["O", "4c", 0.2632, 0, 0.487], ["O", "4d", 0, 0.1936, 0.9984]], "relaxed_in": "r²SCAN+rVV10", "starting_structure": "a calculated one, made by putting other elements into a structure from the Materials Project or the Crystallography Open Database and relaxing it with the learned potential PET-OMat"}, "ground_state": {"method": "r²SCAN+rVV10", "program": "dft", "energy_above_hull_meV_per_atom": 0}, "notes_on_the_results": {"notes": ["By their coarse meshes of k-points, the list's energies can be several meV off.", "Spins are opposed in all of the Np–Np pairs at 4.27 Å and in all at 4.81 Å. The spins form alternating (101) layers, 3.2 Å apart.", "This is the lowest state found from ten collinear starts. The list's distances and energies, per Np, are from rougher runs with fewer k-points, on the structure relaxed from parallel spins. With the full k-points, and relaxed only where that promised a gain, this state lies 1.8 meV per Np below parallel spins. Relaxing this order promised next to no gain, so its structure is the one to which the parallel start relaxed. The list leaves out the state without moments, which lies at +608."]}}